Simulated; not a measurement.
{"formula": "Sr2AuSn3", "space_group": "Cm", "property": "plasma frequency and Fermi velocity", "method": {"name": "r²SCAN", "program": "The DFT code and BoltzTraP2 26.3.1", "known_error": "In our tests on 28 metals, its plasma frequencies missed the measured ones by 13% in the median and were mostly too high, most of all in the magnets Fe and FeSn, at 1.7 and 2.6 times the measured."}, "notes": ["BoltzTraP2 interpolated the bands from 913 irreducible k-points. The sums over the Fermi surface are at 300 K, without spin–orbit coupling. The plasma frequency is Drude's, unscreened. All electrons are taken to have one mean free path λ, which isn't calculated. Correlations that make electrons heavier are left out."], "values": {"plasma_frequency_eV": 2.87, "rms_fermi_velocity_1e5_m_per_s": 4.2, "resistivity_times_mean_free_path_1e-16_ohm_m2": 26.8, "lowest_plasma_frequency_eV": 2.25, "highest_plasma_frequency_eV": 3.28, "resistivity_times_mean_free_path_along_best_axis_1e-16_ohm_m2": 21.5, "resistivity_times_mean_free_path_along_worst_axis_1e-16_ohm_m2": 39.6}, "structure": {"cell": {"a": 11.718, "b": 4.952, "c": 7.854, "beta": 131.42}, "sites": [["Sr", "2a", 0, 0, 0], ["Sr", "2a", 0.1131, 0, 0.6103], ["Au", "2a", 0.386, 0, 0.5778], ["Sn", "2a", 0.3922, 0, 0.2124], ["Sn", "2a", 0.6927, 0, 0.9837], ["Sn", "2a", 0.7316, 0, 0.4104]], "relaxed_in": "r²SCAN", "starting_structure": "a calculated one from the Alexandria database"}, "ground_state": {"method": "r²SCAN", "program": "dft", "energy_above_hull_meV_per_atom": 86, "magnetic_order": "none"}, "notes_on_the_results": {"notes": ["The plasma frequency is 3.28 eV along b, 3.00 normal to the bc plane and 2.25 along c, with a root mean square of 2.87. On their own k-mesh, these sums have 0.51 states per eV and atom at the Fermi level.", "The resistivity times λ is 21.5 × 10⁻¹⁶ Ω m² along b, 24.9 normal to the bc plane and 39.6 along c, with a harmonic mean of 26.8.", "The remaining notes are on the crystal's structure and ground state.", "Another structure of this formula, one from Alexandria in space group Fmmm, lies 55 meV per atom below the crystal."]}, "run_times": {"this_property": ["r²SCAN single point with band energies, 5 runs (6 atoms, 288 k-points): from 19 s (bands at 137 k-points) to 50 s (bands at 320 k-points) on 16 vCPUs (Intel Xeon), summing to 2.9 min.", "BoltzTraP2, band interpolation and Boltzmann transport, 3 runs (6 atoms, 4 bands): from 3 s (137 irreducible k-points) to 5 s (913 irreducible k-points) on 4 vCPUs (Intel Xeon), summing to 11 s.", "Together these used 46 vCPU-minutes."]}}